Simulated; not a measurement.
{"formula": "Mg5ZnCl12", "space_group": "C2/m", "property": "relaxed structure and formation energy", "method": {"name": "r²SCAN+rVV10", "program": "dft", "known_error": "On layered crystals in our tests, it missed measured formation enthalpies by 0.08 eV per atom and volumes by 1.9% on average. Its competing phases and elements may have used any of our builds. Put on one zero, their energies agreed within 0.13 meV per atom in nine of ten, but about one magnetic run in fifty ended in another state."}, "notes": ["A learned potential took the relaxation's first steps, and DFT finished it. No distortion of lower symmetry was looked for, except any that an order of spins or orbitals brings, so the crystal may be unstable against one.", "The hull is built from a list of measured and predicted phases of these elements, in the same method. Most of those were relaxed by a learned potential and then loosely by DFT, which in a few left the potential's cell as it was.", "A label such as Mg1 counts that element's sites, in the structure's order.", "The formation energy is relative to hcp Mg, hcp Zn and Cl₂ molecules.", "Our list of phases has no other structure of this formula, so none was compared.", "The gap of a halide in r²SCAN+rVV10 is typically 25 to 35% too narrow, by our tests."], "caution": "Some of these results are doubtful; see the notes after them.", "structure": {"cell": {"a": 6.248, "b": 10.822, "c": 11.846, "beta": 100.13}, "sites": [["Mg", "2a", 0, 0, 0], ["Mg", "4g", 0, 0.3334, 0], ["Mg", "4h", 0, 0.1667, 0.5], ["Zn", "2d", 0, 0.5, 0.5], ["Cl", "4i", 0.2099, 0, 0.6169], ["Cl", "4i", 0.3725, 0, 0.1177], ["Cl", "8j", 0.2035, 0.3355, 0.6169], ["Cl", "8j", 0.1273, 0.1667, 0.8821]], "relaxed_in": "r²SCAN+rVV10", "before_relaxation": {"source": "a calculated one from the Alexandria database", "space_group": "C2/m", "cell": {"a": 6.332, "b": 10.975, "c": 13.074, "beta": 90.09}, "sites": [["Mg", "2a", 0, 0, 0], ["Mg", "4g", 0, 0.3335, 0], ["Mg", "4h", 0, 0.1668, 0.5], ["Zn", "2d", 0, 0.5, 0.5], ["Cl", "4i", 0.1706, 0, 0.6047], ["Cl", "4i", 0.3335, 0, 0.1055], ["Cl", "8j", 0.1652, 0.3351, 0.6048], ["Cl", "8j", 0.1663, 0.1667, 0.8944]]}}, "values": {"formation_energy_eV_per_atom": -2.091, "energy_above_hull_meV_per_atom": 4, "cohesive_energy_eV_per_atom": 3.56, "band_gap_eV": 5.69, "density_g_per_cm3": 2.58, "volume_Å3_per_atom": 21.9, "magnetic_order": "none", "dimensions_of_bonding": 2, "is_polar": false, "nearest_neighbours_Å": {"Zn–Cl": 2.47, "Mg–Cl": 2.49}, "neighbours": {"Mg1, Mg2 and Mg3": "6 Cl at 2.49 to 2.50 Å [MgCl₆ octahedron, angles 86 to 93°]", "Zn": "6 Cl at 2.47 Å [ZnCl₆ octahedron]", "Cl1 and Cl3": "1 Zn at 2.47 Å and 2 Mg at 2.50 Å", "Cl2 and Cl4": "3 Mg at 2.49 to 2.50 Å"}, "shortest_distances_of_other_pairs_Å": {"Mg–Mg": 3.61, "Mg–Zn": 3.61}, "lowest_mixture_of_other_formulas": [{"formula": "MgCl2", "space_group": "R-3m", "share_of_atoms": 0.833, "formation_energy_eV_per_atom": -2.229, "structure_is_from": "the Materials Project"}, {"formula": "ZnCl2", "space_group": "P4_2/nmc", "share_of_atoms": 0.167, "formation_energy_eV_per_atom": -1.424, "structure_is_from": "the Materials Project"}], "energy_above_that_mixture_meV_per_atom": 4}, "notes_on_the_results": {"notes": ["Through their 6 Cl, Mg1 and Mg2 each share edges with 6 Mg. Through its 6 Cl, Mg3 shares edges with 3 Mg and 3 Zn. Through its 6 Cl, Zn shares edges with 6 Mg.", "The strongest bonds, judged by their lengths, form layers, and the shortest contact between those is Cl–Cl at 3.72 Å.", "No moments survive from a start with parallel spins.", "Whether the band gap is direct is left open, since the calculated cell is nearly 3 copies of a smaller one, whose bands it folds together."]}, "run_times": {"relaxation_and_ground_state": ["The learned potential PET-MAD, first guess at the structure, which DFT may not use (18 atoms): 13 s on 4 vCPUs (AMD EPYC).", "r²SCAN+rVV10 single point (18 atoms, 24 k-points, spin-polarised): 8 s on 16 vCPUs (Intel Xeon).", "r²SCAN+rVV10 relaxation, 3 runs (18 atoms): from 6 s (32 k-points, 2 steps) to 15 s (24 k-points, 8 steps) on 16 vCPUs (Intel Xeon), summing to 30 s.", "r²SCAN+rVV10 single point with band energies, 2 runs (18 atoms, 32 k-points): 6 s (bands at 10 k-points) and 12 s (bands at 72 k-points) on 16 vCPUs (Intel Xeon).", "Together these used 16 vCPU-minutes."]}}